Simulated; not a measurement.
{"formula": "Sc5As2P2", "space_group": "Cmce", "property": "plasma frequency and Fermi velocity", "method": {"name": "r²SCAN", "program": "The DFT code and BoltzTraP2 26.3.1", "known_error": "In our tests on 28 metals, its plasma frequencies missed the measured ones by 13% in the median and were mostly too high, most of all in the magnets Fe and FeSn, at 1.7 and 2.6 times the measured."}, "notes": ["BoltzTraP2 interpolated the bands from 720 irreducible k-points. The sums over the Fermi surface are at 300 K, without spin–orbit coupling. The plasma frequency is Drude's, unscreened. All electrons are taken to have one mean free path λ, which isn't calculated. Correlations that make electrons heavier are left out.", "These are the figures of the magnetic order that is given, and can change much with that order."], "caution": "The crystal's structure or ground state is in some doubt; see the notes after the results.", "values": {"plasma_frequency_eV": 2.04, "rms_fermi_velocity_1e5_m_per_s": 2.05, "resistivity_times_mean_free_path_1e-16_ohm_m2": 26.3, "lowest_plasma_frequency_eV": 1.78, "highest_plasma_frequency_eV": 2.27, "resistivity_times_mean_free_path_along_best_axis_1e-16_ohm_m2": 22.1, "resistivity_times_mean_free_path_along_worst_axis_1e-16_ohm_m2": 32.0, "spin_polarisation_of_current_percent": 14}, "structure": {"cell": {"a": 13.343, "b": 7.132, "c": 7.14}, "sites": [["Sc", "4a", 0, 0, 0], ["Sc", "16g", 0.132, 0.1586, 0.3416], ["As", "8d", 0.2014, 0, 0], ["P", "8f", 0, 0.1455, 0.6435]], "relaxed_in": "r²SCAN", "starting_structure": "a calculated one from the Alexandria database"}, "ground_state": {"method": "r²SCAN", "program": "dft", "energy_above_hull_meV_per_atom": 62, "magnetic_order": "ferromagnetic"}, "notes_on_the_results": {"notes": ["The plasma frequency is 2.27 eV along b, 2.05 along c and 1.78 along a, with a root mean square of 2.04.", "The resistivity times λ is 22.1 × 10⁻¹⁶ Ω m² along b, 26.7 along c and 32.0 along a, with a harmonic mean of 26.3.", "The mean plasma frequency is 1.54 eV for the majority spin and 1.34 eV for the minority spin, which add in squares. In these sums the two spins have 0.38 and 0.33 states per eV and atom, with root-mean-square velocities of 2.12 and 1.97 × 10⁵ m/s. With one relaxation time, the current's spin polarisation is 14%, in favour of the majority spin.", "The remaining notes are on the crystal's structure and ground state.", "DFT often gives a metal weak moments that the real one lacks, so this one's may not be real."]}, "run_times": {"this_property": ["r²SCAN single point with band energies, 8 runs (18 atoms, 300 k-points, spin-polarised): from 46 s (bands at 115 k-points) to 2.0 min (bands at 360 k-points) on 16 vCPUs, summing to 11 min.", "BoltzTraP2, band interpolation and Boltzmann transport, 4 runs (18 atoms, 15 bands): from 3 s (310 irreducible k-points) to 6 s (720 irreducible k-points) on 4 vCPUs (AMD EPYC), summing to 18 s.", "Together these used 3.0 vCPU-hours."]}}